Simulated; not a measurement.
{"formula": "Rb2Sc2HfS6", "space_group": "C2/m", "property": "relaxed structure and formation energy", "method": {"name": "r²SCAN+rVV10", "program": "dft"}, "notes": ["A learned potential took the relaxation's first steps, and DFT finished it. No distortion of lower symmetry was looked for, except any that an order of spins or orbitals brings, so the crystal may be unstable against one.", "The values with spin–orbit coupling rest on a further run, with no atom moved. All the others leave it out.", "The hull is built from a list of measured and predicted phases of these elements, in the same method. Most of those were relaxed by a learned potential and then loosely by DFT, which in a few left the potential's cell as it was.", "In our tests the cohesive energies of 22 transition metals missed by 0.4 eV per atom on average, and a compound carries its elements' errors in proportion.", "A label such as S1 counts that element's sites, in the structure's order.", "Our list of phases has no other structure of this formula, so none was compared.", "The gap in r²SCAN+rVV10 is typically 20 to 30% too narrow, by our tests."], "structure": {"cell": {"a": 6.467, "b": 11.2, "c": 8.055, "beta": 105.79}, "sites": [["Rb", "4g", 0, 0.168, 0], ["Sc", "4h", 0, 0.3332, 0.5], ["Hf", "2c", 0, 0, 0.5], ["S", "4i", 0.2677, 0, 0.3177], ["S", "8j", 0.2268, 0.1637, 0.6827]], "relaxed_in": "r²SCAN+rVV10", "before_relaxation": {"source": "a calculated one from the Alexandria database", "space_group": "C2/m", "cell": {"a": 6.521, "b": 11.28, "c": 8.152, "beta": 105.73}, "sites": [["Rb", "4g", 0, 0.168, 0], ["Sc", "4h", 0, 0.3331, 0.5], ["Hf", "2c", 0, 0, 0.5], ["S", "4i", 0.2674, 0, 0.3198], ["S", "8j", 0.2257, 0.1637, 0.6807]]}}, "values": {"formation_energy_eV_per_atom": -2.01, "energy_above_hull_meV_per_atom": 0, "cohesive_energy_eV_per_atom": 5.21, "band_gap_eV": 1.96, "gap_is_direct": false, "least_direct_gap_eV": 2.53, "density_g_per_cm3": 3.74, "volume_Å3_per_atom": 25.52, "magnetic_order": "none", "formation_energy_with_spin_orbit_eV_per_atom": -2.009, "band_gap_with_spin_orbit_eV": 1.92, "least_direct_gap_with_spin_orbit_eV": 2.53, "dimensions_of_bonding": 3, "is_polar": false, "nearest_neighbours_Å": {"Hf–S": 2.55, "Sc–S": 2.59, "Rb–S": 3.27}, "neighbours": {"Rb": "6 S (4 at 3.27 and 2 at 3.28 Å)", "Sc": "6 S (4 at 2.59 and 2 at 2.60 Å) [ScS₆ octahedron, angles 86 to 93°]", "Hf": "6 S (4 at 2.55 and 2 at 2.56 Å) [HfS₆ octahedron]", "S1": "1 Hf at 2.56 Å, 2 Sc at 2.59 Å and 2 Rb at 3.27 Å", "S2": "1 Hf at 2.55 Å, 2 Sc at 2.59 and 2.60 Å and 2 Rb at 3.27 and 3.28 Å"}, "shortest_distances_of_other_pairs_Å": {"Rb–Rb": 3.72, "Sc–Hf": 3.73, "Sc–Sc": 3.73}, "lowest_mixture_of_other_formulas": [{"formula": "Rb3Sc3HfS8", "space_group": "R-3m", "share_of_atoms": 0.909, "formation_energy_eV_per_atom": -2.012, "structure_is_from": "Alexandria"}, {"formula": "HfS2", "space_group": "P-3m1", "share_of_atoms": 0.091, "formation_energy_eV_per_atom": -1.806, "structure_is_from": "the Materials Project"}], "energy_above_that_mixture_meV_per_atom": -17}, "notes_on_the_results": {"notes": ["Through its 6 S, Sc shares edges with 3 Sc and 3 Hf. Through its 6 S, Hf shares edges with 6 Sc. That count leaves out Rb.", "The formation energy is relative to bcc Rb, hcp Sc (ferromagnetic in r²SCAN+rVV10, unlike the real metal; the moments lower that metal by about 40 meV per Sc atom), hcp Hf and orthorhombic S₈.", "The relaxed crystal is itself among the listed phases, one from Alexandria.", "No moments survive from a start with parallel spins.", "The band gap is indirect, from Γ to the zone-boundary point k = (0, 1, 0). The least direct gap lies at the zone-boundary point k = (0, 1, 0). Here k is in the reciprocal axes of the conventional cell."], "on_the_method": {"known_error": "On compounds with a large volume per atom in our tests, it missed measured formation enthalpies by 0.06 eV per atom and volumes by 1.7% on average. Its competing phases and elements may have used any of our builds. Put on one zero, their energies agreed within 0.13 meV per atom in nine of ten, but about one magnetic run in fifty ended in another state."}}, "run_times": {"relaxation_and_ground_state": ["The learned potential PET-MAD, first guess at the structure, which DFT may not use (11 atoms): 13 s on 4 vCPUs (AMD EPYC).", "r²SCAN+rVV10 single point, 2 runs (11 atoms): 8 s (32 k-points, spin-polarised) and 9 s (3×3×3 k-mesh) on 4 vCPUs (AMD EPYC).", "r²SCAN+rVV10 single point (11 atoms, 180 k-points): 6 s on 16 vCPUs (Intel Xeon).", "r²SCAN+rVV10 relaxation (11 atoms, 32 k-points, 5 steps): 7 s on 16 vCPUs (AMD EPYC).", "r²SCAN+rVV10 single point with band energies (11 atoms, 36 k-points, bands at 83 k-points): 8 s on 16 vCPUs (AMD EPYC).", "r²SCAN+rVV10 single point with band energies, 2 runs (11 atoms, 36 k-points): 8 s (bands at 15 k-points) and 10 s (bands at 36 k-points) on 4 vCPUs (AMD EPYC).", "r²SCAN+rVV10+SOC single point with band energies (11 atoms, 3×3×3 k-mesh, bands at 11 k-points): 8 s on 16 vCPUs (AMD EPYC).", "Together these used 11 vCPU-minutes."]}}